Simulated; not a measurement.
{"formula": "Hf6ZrAl", "space_group": "Amm2", "property": "plasma frequency and Fermi velocity", "method": {"name": "r²SCAN", "program": "The DFT code and BoltzTraP2 26.3.1", "known_error": "In our tests on 28 metals, its plasma frequencies missed the measured ones by 13% in the median and were mostly too high, most of all in the magnets Fe and FeSn, at 1.7 and 2.6 times the measured."}, "notes": ["BoltzTraP2 interpolated the bands from 1402 irreducible k-points. The sums over the Fermi surface are at 300 K, without spin–orbit coupling. The plasma frequency is Drude's, unscreened. All electrons are taken to have one mean free path λ, which isn't calculated. Correlations that make electrons heavier are left out."], "values": {"plasma_frequency_eV": 3.02, "rms_fermi_velocity_1e5_m_per_s": 2.96, "resistivity_times_mean_free_path_1e-16_ohm_m2": 17.2, "lowest_plasma_frequency_eV": 2.46, "highest_plasma_frequency_eV": 3.32, "resistivity_times_mean_free_path_along_best_axis_1e-16_ohm_m2": 14.5, "resistivity_times_mean_free_path_along_worst_axis_1e-16_ohm_m2": 24.5}, "structure": {"cell": {"a": 4.273, "b": 8.918, "c": 9.037}, "sites": [["Hf", "2a", 0, 0, 0], ["Hf", "2b", 0.5, 0, 0.2479], ["Hf", "4d", 0, 0.2441, 0.7501], ["Hf", "4e", 0.5, 0.2482, 0.0013], ["Zr", "2a", 0, 0, 0.5025], ["Al", "2b", 0.5, 0, 0.7518]], "relaxed_in": "r²SCAN", "starting_structure": "a calculated one from the Alexandria database"}, "ground_state": {"method": "r²SCAN", "program": "dft", "energy_above_hull_meV_per_atom": 74, "magnetic_order": "none"}, "notes_on_the_results": {"notes": ["The plasma frequency is 3.32 eV along c, 3.22 along b and 2.46 along a, with a root mean square of 3.02. On their own k-mesh, these sums have 0.86 states per eV and atom at the Fermi level.", "The resistivity times λ is 14.5 × 10⁻¹⁶ Ω m² along c, 15.5 along b and 24.5 along a, with a harmonic mean of 17.2."]}, "run_times": {"this_property": ["r²SCAN single point with band energies (8 atoms, 252 k-points, bands at 84 k-points): 95 s on 4 vCPUs (Intel Xeon).", "r²SCAN single point with band energies, 6 runs (8 atoms, 252 k-points): from 24 s (bands at 320 k-points) to 1.8 min (bands at 1,402 k-points) on 16 vCPUs, summing to 4.8 min.", "BoltzTraP2, band interpolation and Boltzmann transport, 4 runs (8 atoms, 9 bands): from 3 s (84 irreducible k-points) to 11 s (1,402 irreducible k-points) on 4 vCPUs (Intel Xeon), summing to 23 s.", "Together these used 84 vCPU-minutes."]}}